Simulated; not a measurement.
{"step": "C2H2* → 2 CH*", "face": "W(110)", "about": "Part of a network of reactions for the thermal atomic layer deposition of W on itself. The slab was cut from the crystal at rev-vdW-DF2's lattice (a = 3.172 Å), and is 6.7 Å thick, with its lowest 50% of atoms held. In rev-vdW-DF2's tests of this slab with Cl, CO and an adatom, a finer k-mesh than the energies' moved an energy of adsorption by up to 0.04 eV (2.1%), a wider cell (where the site was the same) by 0.010 eV (0.5%), and more held layers by 0.02 eV (0.8%), where the percentages are of those energies' mean size.", "method": "Plane-wave PAW DFT in our DFT code. rev-vdW-DF2 made the structures and vibrations, from starts that learned potentials proposed, and r²SCAN+rVV10, optB88-vdW and RPBE are single points on those structures. optB88-vdW is close kin to rev-vdW-DF2, so their agreement shows little, and RPBE has no dispersion, so it binds large fragments too weakly. A star marks what is adsorbed. Each fragment is alone in its cell on a clean face, where a film that grows is crowded and rough. Energies are electronic, with no zero-point energy unless they say so. The slab is W64, with its lowest 32 atoms held, in a cell of 1.14 nm² by 22.5 Å, with a dipole correction. Its k-mesh is 3×3 for structures and 3×3 for energies, which are extrapolated from a Gaussian smearing of 0.2 eV. Each energy had a search for lower electronic states. rev-vdW-DF2's also tested for a magnet, and the other methods have spin only where it found one. Wavenumbers are with the slab held still, so by the reduced mass the stretch of a bond to one of its atoms is too low, by up to about half where that atom is much the lighter. Reactants and products are each at their lowest found, and apart, from runs that aren't among those timed here. Free molecules and solids were relaxed in rev-vdW-DF2 too, in cells and meshes of their own, and each method has one cutoff for them and the slab. Atoms count as bonded within 1.22 times the sum of their covalent radii plus 0.1 Å, and hollows of different stacking aren't told apart.", "search": "The learned potential PET-MAD began 18 scans and 40 guesses with the bonds half made, and refined the lowest, which it also tried at 24 other places. Another learned potential climbed from 32 copies of the lowest tops. DFT tried 1 of the lowest paths, and a lower one may exist. Moves between sites and conformers are taken to be faster than the step. One calculator jumped between all these structures, which is the likely cause of any warning on its trajectory's energy.", "known_errors": ["Against 15 barriers of small molecules on Ru, Rh, Ir and NiAl, derived from measurements (three are those of functionals that match molecular beams, one of them RPBE), the mean absolute error was 0.41 eV (46% of the mean size) in rev-vdW-DF2, 0.50 (55%) in r²SCAN+rVV10, 0.35 (39%) in optB88-vdW and 0.16 (18%) in RPBE. On average rev-vdW-DF2 put the 7 from the gas 0.56 eV (77%) too low, the 5 splittings on the surface 0.29 eV (31%) too low and the 3 recombinations 0.28 eV (22%) too high. In rev-vdW-DF2, 29 differences between them of over 0.2 eV (0.87 on average) were 58% off, and 86% had the right sign. So rev-vdW-DF2 missed our pass mark (0.2 eV and 25%, with differences under 50% off and 85% right in sign). RPBE met it. Trends between faces are barely tested. No measured case had a halogen, a precursor or a large ligand, or was on Mo or a silicide.", "A random 162 steps were searched again on PET-MAD alone, about three times as hard and from another seed. In rev-vdW-DF2 its top was over 0.1 eV lower (about 14% of a typical barrier) in 24, and that much higher in 11. Only 10 of the lower ones were converged saddles that lead to the products, and those were at most 0.5 eV lower.", "As a test of the program alone, VASP made r²SCAN+rVV10 single points on the same structures for 1099 steps of smaller fragments without spin. Its barriers differed from our DFT code's by a mean 0.004 eV (0.6% of their mean size), and by at most 0.03."], "outcome": "The top is a saddle that was converged on DFT's forces, with a negative curvature along its mode. DFT relaxations from its two sides gave the structures before and after it. Those could stop at 0.05 eV/Å, so either may be a shelf and no true minimum.", "top_above_the_reactants_eV": {"rev-vdW-DF2": 1.08, "r²SCAN+rVV10": 1.09, "optB88-vdW": 1.08, "RPBE": 1.09, "range": "0.01 eV, 1% of their mean size (0.01 eV without RPBE)"}, "top_above_the_free_molecule_eV": {"rev-vdW-DF2": -3.45, "r²SCAN+rVV10": -3.92, "optB88-vdW": -3.24, "RPBE": -2.75, "range": "1.17 eV, 35% of their mean size (0.68 eV without RPBE)", "signs": "agree"}, "reaction_energy_eV": {"rev-vdW-DF2": -0.2, "r²SCAN+rVV10": -0.34, "optB88-vdW": -0.21, "RPBE": -0.24, "range": "0.14 eV, 57% of their mean size (0.14 eV without RPBE)", "signs": "agree"}, "rates": {"about": "By transition-state theory, at kT/h over the highest in free energy of the top and the two sides, with no tunnelling, diffusion or count of equivalent paths. Where two fragments meet, a constant is per site, and is to be multiplied by both coverages. The adsorbate's atoms vibrate harmonically on a rigid slab, with imaginary modes and those under 50 cm⁻¹ raised to that, which understates the entropy of what is loosely bound.", "°C": [200, 300, 400], "forward": {"rev-vdW-DF2_zero_point_change_to_the_top_eV": -0.08, "rev-vdW-DF2_prefactor_over_the_top_at_300_°C_per_s": "1.2e+13", "log10_rate_constant_per_s": {"rev-vdW-DF2": [2.3, 4.3, 5.6], "r²SCAN+rVV10": [2.2, 4.2, 5.5], "optB88-vdW": [2.4, 4.3, 5.7], "RPBE": [2.2, 4.2, 5.6], "range": [0.2, 0.1, 0.2], "range_without_RPBE": [0.2, 0.1, 0.2]}}, "backward": {"rev-vdW-DF2_zero_point_change_to_the_top_eV": 0.01, "rev-vdW-DF2_prefactor_over_the_top_at_300_°C_per_s": "4.8e+12", "log10_rate_constant_per_s": {"rev-vdW-DF2": [-1.0, 1.4, 3.1], "r²SCAN+rVV10": [-2.7, 0.0, 1.9], "optB88-vdW": [-1.2, 1.3, 3.0], "RPBE": [-1.6, 0.9, 2.7], "range": [1.7, 1.4, 1.2], "range_without_RPBE": [1.7, 1.4, 1.2]}}, "from_the_gas": {"about": "Of an ideal gas that is trapped at every collision, and then either leaves or takes this step, on 15 sites a nm².", "collisions_per_site_and_s_at_10_Pa": [16000.0, 14000.0, 13000.0], "log10_chance_per_collision": {"rev-vdW-DF2": [0.0, 0.0, 0.0], "r²SCAN+rVV10": [0.0, 0.0, 0.0], "optB88-vdW": [0.0, 0.0, 0.0], "RPBE": [0.0, 0.0, 0.0], "range": [0.0, 0.0, 0.0], "range_without_RPBE": [0.0, 0.0, 0.0]}}}, "in_rev-vdW-DF2": {"apart": {"C2H2*": "C to 3 W (×2)", "CH*": "C to 4 W"}, "along_the_path": {"before": {"eV_against_the_top_on_the_structures_mesh": -0.51, "parting_C1–C3_Å": 1.48, "bonded": "C to 3 W (×2)"}, "top": {"eV_against_the_top_on_the_structures_mesh": 0.0, "parting_C1–C3_Å": 1.97, "bonded": "C to 3 W (×2)"}, "after": {"eV_against_the_top_on_the_structures_mesh": -1.01, "parting_C1–C3_Å": 3.12, "bonded": "C to 3 W (×2)"}}, "at_the_top": {"bonds_to_the_slab_Å": {"C1–W(s)": [2.09, 2.18, 2.33], "C3–W(s)": [2.09, 2.18, 2.33]}, "own_bonds_Å": {"C1–H2": 1.1, "C3–H4": 1.1}, "bader_charge_e": -1.55, "bader_charges_e": {"C1": -0.86, "H2": 0.08, "C3": -0.86, "H4": 0.08}, "work_function_eV": {"clean": 5.02, "with_it": 4.75}, "d_band_centre_of_the_bonded_atoms_when_clean_eV": 0.0, "largest_move_of_a_slab_atom_Å": 0.09, "wavenumbers_cm-1": "466i 230 393 417 558 561 692 697 835 896 3017 3025", "structure_Å": "C1 0.00 0.00 1.39; H2 0.01 -0.18 2.47; C3 -0.39 1.93 1.39; H4 -0.41 2.11 2.47; W(s) 1.26 0.99 0.04; W(s) -0.66 -1.59 0.05; W(s) -1.65 0.95 0.04; W(s) 0.27 3.53 0.05"}}, "notes": ["No barrier was sought between the gas and its adsorbed state."], "run_times": ["a search for a fragment's poses with the learned potential PET-MAD (68 atoms): 113 s on 16 vCPUs (Intel Xeon).", "a search for a step's saddles with the learned potential PET-MAD (68 atoms): 1,148 s on 16 vCPUs (AMD EPYC).", "rev-vdW-DF2 search for a saddle and its ends in our DFT code, with the learned potential PET-MAD choosing the steps (68 atoms): 464 s on 16 vCPUs (AMD EPYC).", "rev-vdW-DF2 relaxation of a slab in our DFT code (64 atoms): 78 s on 16 vCPUs (Intel Xeon).", "rev-vdW-DF2 single point on a slab in our DFT code, with a search for lower electronic states, 3 runs (64 to 68 atoms): 35 to 337 s each on 16 vCPUs (AMD EPYC).", "r²SCAN+rVV10 single point on a slab in our DFT code, with a search for lower electronic states, 2 runs (64 to 68 atoms): 129 to 196 s each on 16 vCPUs (AMD EPYC, Intel Xeon).", "optB88-vdW single point on a slab in our DFT code, with a search for lower electronic states, 2 runs (64 to 68 atoms): 75 to 83 s each on 16 vCPUs (AMD EPYC, Intel Xeon).", "RPBE single point on a slab in our DFT code, with a search for lower electronic states, 2 runs (64 to 68 atoms): 36 to 38 s each on 16 vCPUs (AMD EPYC).", "searches for saddles and their ends with a learned potential, and not DFT (68 atoms): 9 s on one shared H100.", "rev-vdW-DF2 force constants of an adsorbate by finite differences in our DFT code (68 atoms): 972 s on 16 vCPUs (AMD EPYC)."]}